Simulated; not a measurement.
{"formula": "Sc4SnBiN", "space_group": "Cmcm", "property": "Mössbauer parameters", "of": {"nucleus": "119Sn"}, "method": {"name": "r²SCAN", "program": "dft", "known_error": "In our tests its isomer shifts missed 27 measured ones by 0.12 mm/s on average, and its splittings were typically a quarter off, and too large for tin(II)."}, "notes": ["The parameters are for atoms at rest. Velocities are for the γ ray of 23.87 keV. The splitting has the sign of eQVzz, for the excited level's tabulated quadrupole moment Q of −132 mb (Stone, IAEA, INDC(NDS)-0833, 2021).", "The hyperfine field rests on the calculated magnetic order, leaves out its orbital and dipolar parts, and isn't given as a value. At Sb in Pd₂MnSb it was 15% too large (Phys. Rev. C 13, OSTI 7362589).", "The isomer shift is against CaSnO₃ or SnO₂, from the density at the nucleus by a straight line that is fitted to the measured shifts of 27 sites. How well it ranks similar crystals hasn't been tested.", "Spin–orbit coupling is left out, which can move the gradients at and beside Sn and Bi. In our tests it moved some heavy elements' by next to nothing, and Bi's in Bi₂Se₃ by over half.", "The gradients are those of the magnetic state, whose order, uneven filling of the orbitals or slight distortion can give a site a gradient or an asymmetry that the structure's symmetry forbids."], "caution": "The crystal's structure or ground state is in some doubt; see the notes after the results.", "values": {"sites": {"Sn": {"isomer_shift_mm_per_s": 1.74, "quadrupole_splitting_mm_per_s": 0.22, "Vzz_1e21_V_per_m2": -2.7, "asymmetry": 0.07, "Vzz_axis": "along b (towards a neighbouring Sc)", "contact_hyperfine_field_T": null}}}, "structure": {"cell": {"a": 6.194, "b": 15.12, "c": 6.197}, "sites": [["Sc", "4c", 0, 0.0941, 0.25], ["Sc", "4c", 0, 0.4017, 0.25], ["Sc", "8d", 0.25, 0.25, 0], ["Sn", "4c", 0, 0.8945, 0.25], ["Bi", "4c", 0, 0.6021, 0.25], ["N", "4c", 0, 0.2494, 0.25]], "relaxed_in": "r²SCAN", "starting_structure": "a calculated one from the Alexandria database"}, "ground_state": {"method": "r²SCAN", "program": "dft", "energy_above_hull_meV_per_atom": 36, "magnetic_order": "ferromagnetic"}, "notes_on_the_results": {"notes": ["At Sn the calculation gives a contact hyperfine field of −15.5 T, counted as positive along the crystal's net spin moment.", "By Löwdin's projections, Sn's valence shell holds 1.45 s and 3.53 p electrons, of which the p orbital along the axis of Vzz holds 1.21 electrons, and the two across it 1.16 each on average. These counts move charge from anions to cations, so they compare only between sites with like neighbours, and to about 0.03 electron. In our tests an imbalance of under 0.2 electron followed the gradient poorly. In a few test crystals an s electron was worth about +3.6 mm/s of shift, and a p electron −0.4.", "The remaining notes are on the crystal's structure and ground state.", "DFT often gives a metal weak moments that the real one lacks, so this one's may not be real."]}, "run_times": {"this_property": ["r²SCAN single point with electric field gradients, 2 runs (14 atoms, spin-polarised): 40 s (320 k-points) and 80 s (756 k-points) on 16 vCPUs (AMD EPYC).", "r²SCAN single point (14 atoms, 320 k-points, spin-polarised): 49 s on 16 vCPUs (AMD EPYC).", "Together these used 45 vCPU-minutes."]}}